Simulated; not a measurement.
{"formula": "C2H6Cd3I6N2O2", "space_group": "Pnnm", "property": "orbital make-up of the electronic states", "method": {"name": "r²SCAN+rVV10, with Löwdin's projections of the states", "program": "our DFT code", "known_error": "In our tests on 61 crystals, our DFT code and VASP agreed within 0.05 eV on a centre and 1 point on a share nine times in ten, but another choice of orbitals often changes a share by 10 to 60% of itself, and typically moves a centre by 0.1 eV, or by 0.3 for an early metal's d and 0.7 for a metal's p."}, "notes": ["Our DFT code projects the states on free atoms' orbitals, made orthogonal by Löwdin's method, and our own script averages over energy, so counts and shares are approximate.", "A shell's centre is the mean energy of the middle 80% of its filled states, over all its element's atoms, and its marks are the means around their 10% and 90% points. Its count includes its share of the bonds, so a formally empty shell has one too.", "In our tests against measurement (in arXiv:1505.05245 and arXiv:2007.11150), r²SCAN put the d states of Zn and Cd 1.6 to 3.2 eV too high.", "Energies are from the valence-band top, and states are counted down to −12 eV, or −17 for Cd 4d. A shell may have gaps between its marks, so its centre is a mean and needn't be a level. Weight in a distant band can pull a mark far out, and the centre too.", "The shares of the highest filled and the lowest empty state are means over any states that are degenerate with them. Those within 0.3 eV can differ, since a flatter band nearby can outweigh that state.", "These states are calculated without spin–orbit coupling, which would split I 5p.", "The remaining notes are on the crystal's structure and ground state.", "The gap in r²SCAN+rVV10 is typically 20 to 30% too narrow, by our tests.", "With spin–orbit coupling a gap in r²SCAN+rVV10 is usually too narrow, so it needn't be nearer the real one than the gap without."], "caution": "Some of these results are doubtful; see the notes after them.", "structure": {"cell": {"a": 13.898, "b": 15.538, "c": 4.215}, "sites": [["Cd", "2a", 0, 0, 0], ["Cd", "4g", 0.2627, 0.3903, 0], ["C", "4g", 0.0355, 0.3703, 0], ["O", "4g", 0.1005, 0.4259, 0], ["N", "4g", 0.0568, 0.6105, 0], ["H", "4g", 0.053, 0.3014, 0], ["H", "4g", 0.0783, 0.5476, 0], ["H", "4g", 0.1071, 0.6578, 0], ["I", "4g", 0.2146, 0.0281, 0], ["I", "4g", 0.2669, 0.7631, 0], ["I", "4g", 0.4768, 0.3652, 0]], "relaxed_in": "r²SCAN+rVV10", "starting_structure": "a calculated one from the Materials Cloud three-dimensional crystals database, as copied in the data set Massive Atomic Diversity"}, "values": {"filled_shells": {"Cd 4d": {"electrons_per_atom": 10.0, "centre_eV": -7.74, "lower_mark_eV": -8.0, "upper_mark_eV": -7.4}, "C 2p": {"electrons_per_atom": 2.1, "centre_eV": -6.79, "lower_mark_eV": -9.9, "upper_mark_eV": -5.0}, "O 2p": {"electrons_per_atom": 4.8, "centre_eV": -4.18, "lower_mark_eV": -8.3, "upper_mark_eV": -1.6}, "N 2p": {"electrons_per_atom": 4.1, "centre_eV": -6.3, "lower_mark_eV": -10.7, "upper_mark_eV": -1.8}, "H 1s": {"electrons_per_atom": 0.6, "centre_eV": -7.86, "lower_mark_eV": -11.1, "upper_mark_eV": -3.0}, "I 5p": {"electrons_per_atom": 5.6, "centre_eV": -1.5, "lower_mark_eV": -3.3, "upper_mark_eV": -0.4}}, "shares_within_0.3_eV_of_the_valence_band_top_percent": {"I 5p": 96, "Cd 4d": 2, "the rest": 1}, "shares_within_0.3_eV_of_the_conduction_band_bottom_percent": {"I 5p": 32, "C 2p": 1, "H 1s": 1, "O 2p": 1, "the rest": 65}, "shares_of_the_highest_filled_state_percent": {"I 5p": 97, "Cd 4d": 3}, "shares_of_the_lowest_empty_state_percent": {"I 5p": 31, "C 2p": 3, "O 2p": 1, "H 1s": 1, "N 2p": 1, "the rest": 63}}, "ground_state": {"method": "r²SCAN+rVV10", "program": "our DFT code", "energy_above_hull_meV_per_atom": 62, "magnetic_order": "none"}, "notes_on_the_results": {"notes": ["What a shell has below the lowest energy that is counted, as in the 2s bands of N, O and F, is left out, so its count can be short. That limit may run through a band here, so the marks and centres of N 2p and H 1s may depend on it.", "The rest of the states lies in shells that aren't named, such as most elements' outer s, or in no orbital, as between the atoms. At the conduction-band bottom it is so large that the named shells are a poor description. Most metals' empty p shells aren't projected on, so their neighbours' counts and shares take in part of that weight.", "The remaining notes are on the crystal's structure and ground state.", "The ground state's band edges weren't searched for again with spin–orbit coupling, so its gap with that may be too wide."]}, "run_times": {"this_property": ["Our DFT code, r²SCAN+rVV10 single point with density of states (42 atoms, 54 k-points, 208-point k-mesh for the density of states): 93 s on 16 vCPUs (AMD EPYC)."]}}